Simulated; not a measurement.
{"material": "amorphous SiO₂/largely crystalline HfO₂ with an oxide layer of 50% Li and 50% Ti", "family": "dipole layers between amorphous silica and largely crystalline hafnia", "design": {"dopant": "Li", "codopant": "Ti", "share": 50}, "added_cations_1e14_per_cm2": {"Li": 3.63, "Ti": 3.63}, "method": "Learned potentials made this structure. NEP89 quenched the two films, and PET-MAD relaxed them, and then, with every mass set to 25 u, melted the middle of the stack at 5000 K, held it at 3200 K for 4.5 ps, cooled it to 1400 K in 9 ps and then to 100 K, and relaxed it. r²SCAN at 500 eV (PAW, Γ point, dipole correction) then relaxed it for up to 12 steps, towards 0.12 eV/Å. Atoms tagged 0 stayed where the potentials put them, and those tagged 2 moved as one body. The undoped stacks' and crystalline oxides' values were calculated beforehand in the DFT code, with the same PAW files. A threshold shift is the vacuum step of a blank, which is the same stack with a layer of HfO₂, less this stack's.", "check_against_measurements": "This method missed its check: for six elements, differences between mean shifts were 0.32 V off, where 0.25 was allowed and predicting no change gives 0.44. That supports a large change's direction, and not its size. The other quantities are unchecked. No measured shift was compared for Li. Measured with Ti alone, in other stacks: about +0.25 V for 1 nm of its oxide (Maeng et al., Applied Physics Letters 96, 082905, 2010).", "limits": "There is no silicon channel, gate metal or fixed charge, and the layer was put at the interface by hand. The potentials have no explicit long-range electrostatics. PET-MAD's energies favour large dipoles more than r²SCAN's do, so it probably exaggerates differences between layers. The slab's free faces can set its gap. The melt's height is fixed by an assumed volume for each oxide, which the added thickness mostly repeats.", "note": "This is one small glass. Its step scatters from glass to glass by 0.6 to 1.2 V, depending on the layer, so only the mean of many is a prediction. A state's shares are as the DFT code divides it among the atoms, and another division would give other shares.", "zero_of_the_shifts": "The blank only adds HfO₂ to HfO₂, which should shift nothing, yet its vacuum step lies 0.26 ± 0.05 V from that of the stack with no layer, for an unknown cause. So the zero of these shifts is unsure by about that much, and those from the blank were mostly more negative than the measured ones.", "threshold_shift_of_all_cells_V": {"mean": -0.652, "standard_error": 0.075, "cells": 128, "mean_from_the_stack_with_no_layer": -0.387}, "r2SCAN": {"vacuum_step_hafnia_less_silica_eV": -2.725, "slab_gap_eV": 2.447, "highest_filled_state_shares": {"O": 0.95, "Si": 0.05, "Hf": 0.0, "Ti": 0.0, "Li": 0.0}, "lowest_empty_state_shares": {"O": 0.22, "Si": 0.01, "Hf": 0.08, "Ti": 0.69, "Li": 0.0}, "threshold_shift_V": 1.099, "largest_force_left_eV_per_angstrom": 0.047, "dopants": {"Li": {"effective_coordination_number": 3.8, "oxygen_bond_angstrom": 2.032, "share_of_its_oxygens_on_Si": 0.47, "share_of_its_oxygens_on_Hf": 0.59}, "Ti": {"effective_coordination_number": 4.03, "oxygen_bond_angstrom": 1.848, "share_of_its_oxygens_on_Si": 0.5, "share_of_its_oxygens_on_Hf": 0.67}}, "Si_O_Si_bridges": 42, "oxygens_on_one_Si": 13, "O_O_bonds": 0}, "structure_from_the_learned_potentials": {"cell_angstrom": [10.5, 10.5, 28.0], "elements": "O Si O O O O O O O O O O O Si Si Si O O Si Si O O O O Si Si O Si Si O Si O Si O O O O Si O Si Si O O O Si O O O O O Si O O O O O O O Si O Si O Si O O Si Si Si Si O O O O Hf O O O Hf O O O Hf O O Hf O O Hf Hf O O Hf O O O O Hf O O O O Hf Hf O Hf O Hf Hf O Hf O O O Hf O O Hf O O Hf O O O Hf Hf O Hf O O O O Hf Hf O O Hf O O O O O Hf O O Ti O O Ti Li O Ti Li O Li O O O O Li O O Ti", "tags": "100110001110111100110010000011100110110001111101011010011110000111001100121121222111221122211111122121222221211212221121221121112212211221112221111111111111111111", "positions_angstrom": [[7.514, 8.625, 12.135], [8.002, 7.991, 6.014], [7.133, 3.147, 7.385], [7.906, 6.74, 9.613], [3.621, 1.654, 11.87], [8.863, 3.274, 5.477], [6.727, 7.056, 5.627], [1.797, 2.548, 8.464], [6.201, 6.712, 13.336], [6.756, 4.72, 18.227], [7.35, 4.101, 15.17], [3.029, 1.208, 6.55], [8.759, 6.06, 16.811], [6.826, 9.979, 11.475], [10.174, 3.678, 11.69], [1.485, 6.17, 12.445], [7.755, 9.486, 5.352], [6.931, 1.698, 5.128], [3.27, 9.895, 14.448], [9.704, 10.187, 10.568], [6.109, 5.636, 7.76], [7.339, 0.576, 7.488], [0.22, 3.471, 10.197], [2.779, 5.827, 8.366], [5.842, 5.8, 6.173], [6.678, 1.872, 8.255], [9.803, 2.257, 7.933], [6.895, 0.259, 5.93], [4.747, 8.844, 9.336], [2.348, 4.319, 15.873], [2.02, 5.814, 15.379], [10.271, 7.116, 8.145], [10.006, 3.238, 6.614], [10.462, 9.976, 11.967], [6.123, 3.358, 12.204], [5.298, 10.439, 5.932], [6.843, 4.751, 10.005], [7.076, 3.484, 10.842], [10.113, 4.796, 7.06], [2.876, 5.554, 6.766], [8.895, 7.682, 8.804], [6.955, 2.184, 9.836], [8.541, 3.492, 11.629], [5.596, 9.743, 10.457], [7.542, 7.644, 13.408], [0.106, 2.436, 12.628], [8.03, 8.326, 7.599], [5.092, 2.903, 16.999], [1.516, 6.285, 6.181], [0.273, 5.045, 12.354], [0.608, 9.143, 13.177], [4.183, 9.732, 8.098], [8.202, 0.23, 10.937], [0.881, 2.665, 5.965], [4.234, 6.1, 6.042], [9.523, 8.851, 9.75], [2.314, 6.042, 11.069], [3.404, 8.081, 9.884], [3.321, 6.435, 9.82], [3.01, 3.944, 6.572], [10.464, 6.344, 6.721], [6.355, 4.455, 5.358], [4.367, 0.51, 7.136], [7.248, 8.587, 14.764], [0.115, 0.829, 9.866], [6.284, 6.178, 9.291], [2.219, 2.569, 6.884], [7.271, 3.165, 5.772], [0.366, 2.252, 9.146], [5.802, 7.762, 8.895], [9.401, 7.14, 5.715], [5.075, 1.674, 8.038], [5.048, 5.882, 15.372], [9.044, 9.877, 22.444], [3.439, 7.384, 19.151], [7.112, 0.862, 16.726], [5.544, 8.413, 21.051], [8.855, 5.313, 18.658], [2.044, 0.636, 20.864], [2.045, 3.161, 21.052], [7.294, 0.67, 22.82], [5.921, 4.749, 13.973], [0.803, 7.62, 12.678], [4.284, 8.65, 14.176], [7.293, 7.294, 21.34], [3.792, 5.921, 22.812], [10.195, 9.381, 14.488], [6.03, 0.424, 18.631], [2.044, 9.878, 22.445], [3.795, 8.729, 22.872], [9.042, 0.63, 20.861], [8.562, 10.259, 15.521], [1.679, 1.91, 14.572], [7.741, 7.091, 19.078], [1.605, 9.546, 18.222], [7.378, 9.684, 19.122], [7.155, 2.931, 16.868], [3.794, 0.671, 22.815], [2.044, 8.411, 21.053], [2.594, 9.614, 15.869], [5.545, 5.887, 20.859], [1.997, 5.954, 18.712], [3.794, 2.046, 21.345], [9.044, 3.156, 21.056], [5.544, 4.63, 22.441], [7.291, 3.48, 22.87], [3.792, 7.297, 21.342], [0.268, 2.806, 17.457], [7.293, 8.728, 22.867], [3.27, 2.564, 15.595], [5.246, 8.137, 16.841], [0.295, 3.478, 22.87], [3.946, 2.036, 19.328], [5.545, 9.879, 22.444], [9.046, 8.408, 21.052], [0.291, 5.919, 22.82], [9.022, 8.611, 18.827], [3.453, 4.695, 18.704], [9.047, 5.88, 20.859], [2.311, 0.773, 18.806], [2.038, 5.885, 20.862], [3.794, 3.48, 22.87], [0.502, 1.83, 19.165], [3.305, 8.581, 17.52], [0.293, 7.291, 21.346], [9.331, 9.201, 17.032], [5.097, 3.717, 18.909], [10.116, 1.196, 16.267], [0.294, 8.727, 22.872], [7.293, 5.922, 22.812], [4.156, 10.228, 18.316], [2.043, 4.629, 22.443], [7.293, 2.043, 21.346], [0.089, 7.198, 19.198], [2.455, 5.953, 13.787], [0.294, 2.042, 21.344], [5.544, 3.163, 21.05], [4.528, 3.332, 14.155], [0.444, 6.191, 15.285], [0.399, 4.704, 18.326], [5.546, 0.637, 20.863], [9.044, 4.628, 22.444], [0.292, 0.668, 22.816], [10.058, 3.712, 15.386], [5.447, 7.646, 15.114], [4.103, 0.818, 14.493], [2.194, 1.986, 17.221], [4.918, 1.816, 12.874], [6.165, 6.715, 18.002], [2.45, 6.754, 16.704], [9.311, 5.508, 15.212], [0.715, 9.796, 16.428], [8.699, 1.261, 14.191], [1.846, 1.378, 12.549], [6.313, 0.547, 12.583], [8.679, 6.555, 13.781], [6.776, 2.206, 19.074], [2.084, 9.879, 13.324], [8.177, 1.56, 12.467], [8.842, 3.358, 17.862], [4.798, 5.885, 10.133], [10.344, 2.131, 14.513]]}, "structure_after_r2SCAN": {"cell_angstrom": [10.5, 10.5, 28.0], "elements": "O Si O O O O O O O O O O O Si Si Si O O Si Si O O O O Si Si O Si Si O Si O Si O O O O Si O Si Si O O O Si O O O O O Si O O O O O O O Si O Si O Si O O Si Si Si Si O O O O Hf O O O Hf O O O Hf O O Hf O O Hf Hf O O Hf O O O O Hf O O O O Hf Hf O Hf O Hf Hf O Hf O O O Hf O O Hf O O Hf O O O Hf Hf O Hf O O O O Hf Hf O O Hf O O O O O Hf O O Ti O O Ti Li O Ti Li O Li O O O O Li O O Ti", "tags": "100110001110111100110010000011100110110001111101011010011110000111001100121121222111221122211111122121222221211212221121221121112212211221112221111111111111111111", "positions_angstrom": [[7.404, 8.432, 12.087], [8.002, 7.991, 6.014], [7.133, 3.147, 7.385], [7.886, 6.756, 9.621], [3.479, 1.36, 11.76], [8.863, 3.274, 5.477], [6.727, 7.056, 5.627], [1.797, 2.548, 8.464], [6.076, 6.422, 13.209], [6.501, 4.279, 18.052], [7.116, 3.719, 15.008], [3.029, 1.208, 6.55], [8.54, 5.662, 16.638], [6.768, 9.83, 11.472], [10.072, 3.564, 11.656], [1.399, 6.026, 12.345], [7.755, 9.486, 5.352], [6.931, 1.698, 5.128], [3.195, 9.578, 14.326], [9.663, 10.169, 10.567], [6.109, 5.636, 7.76], [7.339, 0.576, 7.488], [0.122, 3.442, 10.165], [2.779, 5.827, 8.366], [5.842, 5.8, 6.173], [6.678, 1.872, 8.255], [9.803, 2.257, 7.933], [6.895, 0.259, 5.93], [4.706, 8.812, 9.315], [2.165, 3.985, 15.644], [1.85, 5.502, 15.236], [10.271, 7.116, 8.145], [10.006, 3.238, 6.614], [10.436, 9.938, 11.962], [5.979, 3.18, 12.1], [5.298, 10.439, 5.932], [6.832, 4.743, 10.028], [7.01, 3.44, 10.818], [10.113, 4.796, 7.06], [2.876, 5.554, 6.766], [8.895, 7.682, 8.804], [6.982, 2.143, 9.826], [8.435, 3.442, 11.68], [5.542, 9.687, 10.448], [7.419, 7.346, 13.279], [-0.006, 2.28, 12.534], [8.03, 8.326, 7.599], [4.857, 2.463, 16.849], [1.516, 6.285, 6.181], [0.22, 4.885, 12.335], [0.52, 8.933, 13.076], [4.183, 9.732, 8.098], [8.135, 0.119, 10.963], [0.881, 2.665, 5.965], [4.234, 6.1, 6.042], [9.536, 8.836, 9.746], [2.288, 5.932, 11.017], [3.37, 8.047, 9.881], [3.311, 6.402, 9.811], [3.01, 3.944, 6.572], [10.464, 6.344, 6.721], [6.355, 4.455, 5.358], [4.367, 0.51, 7.136], [7.145, 8.248, 14.67], [0.076, 0.823, 9.885], [6.274, 6.174, 9.286], [2.219, 2.569, 6.884], [7.271, 3.165, 5.772], [0.36, 2.23, 9.13], [5.766, 7.742, 8.867], [9.401, 7.14, 5.715], [5.075, 1.674, 8.038], [4.903, 5.612, 15.276], [8.768, 9.392, 22.265], [3.214, 6.94, 19.007], [6.909, 0.48, 16.534], [5.267, 7.928, 20.872], [8.627, 4.905, 18.478], [1.768, 0.151, 20.685], [1.768, 2.677, 20.874], [7.018, 0.186, 22.641], [5.718, 4.47, 13.848], [0.63, 7.437, 12.506], [4.265, 8.398, 14.009], [7.017, 6.81, 21.162], [3.516, 5.436, 22.633], [10.121, 9.084, 14.406], [5.813, -0.012, 18.373], [1.768, 9.394, 22.266], [3.519, 8.244, 22.693], [8.766, 0.146, 20.682], [8.423, 9.938, 15.388], [1.499, 1.489, 14.442], [7.469, 6.648, 18.901], [1.396, 9.109, 18.033], [7.112, 9.247, 18.948], [6.921, 2.563, 16.692], [3.518, 0.186, 22.637], [1.768, 7.927, 20.874], [2.501, 9.207, 15.72], [5.268, 5.403, 20.68], [1.764, 5.524, 18.535], [3.518, 1.561, 21.166], [8.768, 2.672, 20.877], [5.268, 4.145, 22.262], [7.015, 2.996, 22.692], [3.516, 6.812, 21.163], [0.016, 2.383, 17.326], [7.017, 8.244, 22.688], [3.066, 2.215, 15.458], [5.091, 7.845, 16.733], [0.019, 2.993, 22.692], [3.664, 1.62, 19.16], [5.269, 9.395, 22.265], [8.769, 7.923, 20.874], [0.015, 5.434, 22.642], [8.753, 8.177, 18.66], [3.196, 4.248, 18.523], [8.771, 5.396, 20.681], [2.058, 0.356, 18.622], [1.762, 5.4, 20.683], [3.518, 2.995, 22.691], [0.231, 1.374, 19.007], [3.125, 8.178, 17.399], [0.017, 6.806, 21.167], [9.126, 8.835, 16.902], [4.847, 3.276, 18.76], [9.89, 0.841, 16.136], [0.018, 8.243, 22.693], [7.017, 5.437, 22.633], [3.914, 9.831, 18.209], [1.767, 4.144, 22.265], [7.016, 1.559, 21.167], [-0.198, 6.738, 19.025], [2.342, 5.83, 13.706], [0.018, 1.558, 21.166], [5.268, 2.678, 20.871], [4.315, 3.06, 14.026], [0.27, 5.865, 15.178], [0.166, 4.285, 18.169], [5.27, 0.152, 20.684], [8.768, 4.143, 22.265], [0.016, 0.184, 22.637], [9.859, 3.363, 15.241], [5.346, 7.366, 15.006], [3.974, 0.528, 14.395], [1.956, 1.628, 17.071], [4.762, 1.58, 12.77], [5.915, 6.263, 17.807], [2.27, 6.374, 16.589], [9.158, 5.158, 15.043], [0.546, 9.288, 16.23], [8.583, 0.897, 14.011], [1.671, 1.012, 12.338], [6.222, 0.366, 12.601], [8.543, 6.238, 13.631], [6.519, 1.752, 18.917], [2.036, 9.561, 13.195], [7.938, 1.477, 12.413], [8.593, 2.953, 17.711], [4.794, 5.877, 10.141], [10.188, 1.794, 14.342]]}, "run_times": ["melt and quench of 2 cells with the learned potential PET-MAD, 64 runs (162 atoms): 2,114 to 5,623 s each on 4 vCPUs (AMD EPYC, Intel Xeon).", "r²SCAN relaxation, 128 runs (162 atoms): 72 to 1,006 s each on 16 vCPUs (AMD EPYC, Intel Xeon).", "HSE06 single point, 4 runs (162 atoms): 407 to 1,090 s each on 16 vCPUs (AMD EPYC, Intel Xeon)."]}